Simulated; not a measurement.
{"formula": "Cu3Ag", "space_group": "P4/nmm", "property": "plasma frequency and Fermi velocity", "method": {"name": "r²SCAN", "program": "The DFT code and BoltzTraP2 26.3.1", "known_error": "In our tests on 28 metals, its plasma frequencies missed the measured ones by 13% in the median and were mostly too high, most of all in the magnets Fe and FeSn, at 1.7 and 2.6 times the measured."}, "notes": ["BoltzTraP2 interpolated the bands from 3250 irreducible k-points. The sums over the Fermi surface are at 300 K, without spin–orbit coupling. The plasma frequency is Drude's, unscreened. All electrons are taken to have one mean free path λ, which isn't calculated. Correlations that make electrons heavier are left out."], "caution": "The crystal's structure or ground state is in some doubt; see the notes after the results.", "structure": {"origin_choice": 2, "cell": {"a": 2.746, "c": 13.712}, "sites": [["Cu", "2c", 0.25, 0.25, 0.0563], ["Cu", "2c", 0.25, 0.25, 0.2809], ["Cu", "2c", 0.25, 0.25, 0.8315], ["Ag", "2c", 0.25, 0.25, 0.5807]], "relaxed_in": "r²SCAN", "starting_structure": "a calculated one from the Open Quantum Materials Database"}, "values": {"plasma_frequency_eV": 8.62, "rms_fermi_velocity_1e5_m_per_s": 11.4, "resistivity_times_mean_free_path_1e-16_ohm_m2": 7.69, "lowest_plasma_frequency_eV": 8.38, "highest_plasma_frequency_eV": 8.73, "resistivity_times_mean_free_path_along_best_axis_1e-16_ohm_m2": 7.31, "resistivity_times_mean_free_path_along_worst_axis_1e-16_ohm_m2": 8.6}, "ground_state": {"method": "r²SCAN", "program": "dft", "energy_above_hull_meV_per_atom": 57, "magnetic_order": "none"}, "notes_on_the_results": {"notes": ["The plasma frequency is 8.73 eV in the ab plane and 8.38 along c, with a root mean square of 8.62.", "The resistivity times λ is 7.31 × 10⁻¹⁶ Ω m² in the ab plane and 8.60 along c, with a harmonic mean of 7.69.", "The remaining notes are on the crystal's structure and ground state.", "Learned potentials relaxed some other structures of this formula and put them higher, and DFT didn't calculate them, so one may still be lower."]}, "run_times": {"this_property": ["r²SCAN single point with band energies, 2 runs (8 atoms, 392 k-points): 12 s (bands at 84 k-points) and 23 s (bands at 200 k-points) on 4 vCPUs.", "r²SCAN single point with band energies, 11 runs (8 atoms, 392 k-points): from 11 s to 24 s (both of those: bands at 320 k-points) on 16 vCPUs, summing to 2.6 min.", "BoltzTraP2, band interpolation and Boltzmann transport, 4 runs (8 atoms, 8 bands): from 19 s (84 irreducible k-points) to 28 s (1,224 irreducible k-points) on 4 vCPUs (AMD EPYC), summing to 89 s.", "BoltzTraP2, band interpolation and Boltzmann transport (8 atoms, 8 bands, 3,250 irreducible k-points): 58 s on 32 vCPUs (AMD EPYC).", "Together these used 80 vCPU-minutes."]}}